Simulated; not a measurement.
{"formula": "Pd3Au2Sn2", "space_group": "C2/m", "property": "Bader charges", "method": {"name": "r²SCAN, with Bader's analysis of the density", "program": "our DFT code", "known_error": "In our tests on over 100 crystals, our DFT code's and VASP's mean charges of an element differed by 0.01 e in the median, and by about 0.3 e at most, in perchlorates, where our DFT code's match a calculation with all the electrons."}, "notes": ["A Bader charge is not an oxidation state: in a salt it's usually smaller, and in an alloy it also counts how the atoms share the space.", "Our own script averages the atoms' charges, and gives any maximum of the density on a bond between two like atoms of a non-metal or metalloid to those atoms.", "Electrons between the atoms, as in an electride, count as an atom's unless the density has a maximum there.", "The values leave out spin–orbit coupling."], "values": {"mean_charges_e": {"Pd": -0.29, "Au": -0.37, "Sn": 0.8}, "mean_basin_volumes_Å3": {"Pd": 16.5, "Au": 19.8, "Sn": 16.8}}, "structure": {"cell": {"a": 8.898, "b": 4.14, "c": 6.762, "beta": 100.1}, "sites": [["Pd", "2a", 0, 0, 0], ["Pd", "4i", 0.279, 0, 0.8427], ["Au", "4i", 0.1378, 0, 0.4172], ["Sn", "4i", 0.4188, 0, 0.2395]], "relaxed_in": "r²SCAN", "starting_structure": "a calculated one from the Alexandria database"}, "ground_state": {"method": "r²SCAN", "program": "our DFT code", "energy_above_hull_meV_per_atom": 67, "magnetic_order": "none"}, "run_times": {"this_property": ["Our DFT code, r²SCAN single point with Bader charges (7 atoms, 768 k-points): 13 s on 16 vCPUs (AMD EPYC)."]}}